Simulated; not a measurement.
{"formula": "CeOsSi", "space_group": "P4/nmm", "property": "Raman spectrum", "method": {"name": "harmonic modes at Γ, from force constants by displacements in r²SCAN", "program": "The DFT code, with our own scripts for the modes and their symmetries", "known_error": "In our tests on 8 metals, half of 23 measured Raman lines were met within 2.1%, but three were 13 to 15% off."}, "notes": ["Only a few kinds of bond are examined in naming a mode's motion, so it may also stretch others.", "The lines' areas aren't calculated.", "Scattering by magnons is left out.", "The k-points can move a metal's low modes far: in our tests a denser mesh raised one by half in one metal, and made a large imaginary one real in another.", "The values leave out spin–orbit coupling.", "The remaining notes are on the crystal's structure and ground state.", "A real form can lie above another if it is made at high pressure or temperature. DFT can also misrank two forms, as r²SCAN puts rutile above anatase, and hcp Co above bcc.", "r²SCAN leaves the 4f electron of trivalent Ce at the Fermi level, which can make an insulator a metal. A partly filled 4f shell has several states in r²SCAN, and a calculation can end in one that is up to 0.1 eV per atom above the lowest.", "r²SCAN can give a metal moments that are too large, or that the real one lacks, and can choose the wrong order."], "caution": "Some of these results are doubtful; see the notes after them.", "values": {"lines_allowed_by_symmetry": 6, "strongest_line_cm-1": null, "strongest_line_percent_of_area": null, "strongest_line_efficiency_1e-9_per_cm_per_sr": null, "total_efficiency_1e-9_per_cm_per_sr": null, "lines": [{"frequency_cm-1": 98, "symmetry": "Eg", "kinetic_energy_and_motion": "Ce 99%"}, {"frequency_cm-1": 130, "symmetry": "A1g", "kinetic_energy_and_motion": "Ce 99%"}, {"frequency_cm-1": 134, "symmetry": "B1g", "kinetic_energy_and_motion": "Os 100%"}, {"frequency_cm-1": 161, "symmetry": "Eg", "kinetic_energy_and_motion": "Os 89%"}, {"frequency_cm-1": 334, "symmetry": "A1g", "kinetic_energy_and_motion": "Si 99%; stretches Os–Si"}, {"frequency_cm-1": 353, "symmetry": "Eg", "kinetic_energy_and_motion": "Si 89%; stretches Os–Si"}], "optical_modes_by_where_symmetry_allows_them": {"Raman": "2A1g + B1g + 3Eg", "infrared": "2A2u + 2Eu"}}, "structure": {"origin_choice": 2, "cell": {"a": 4.215, "c": 6.901}, "sites": [["Ce", "2c", 0.25, 0.25, 0.3181], ["Os", "2a", 0.75, 0.25, 0], ["Si", "2c", 0.25, 0.25, 0.8224]], "relaxed_in": "r²SCAN", "starting_structure": "a measured one from the Crystallography Open Database"}, "ground_state": {"method": "r²SCAN", "program": "dft", "energy_above_hull_meV_per_atom": 19, "magnetic_order": "antiferromagnetic", "kind_of_order_is_decided_in_this_method": false}, "notes_on_the_results": {"notes": ["In r²SCAN the crystal has no gap, so any laser would be in resonance.", "A separate calculation of its harmonic spectrum, by frozen waves, found no imaginary mode at its own wavevectors.", "The remaining notes are on the crystal's structure and ground state.", "The crystal lies 19 meV per atom above another structure of this formula, one from Alexandria in space group Pnma.", "The magnetic order is undecided, since the lowest states are too close to rank with confidence."]}, "run_times": {"this_property": ["r²SCAN finite-difference Γ-point phonons with their ground state (12 atoms, 392 k-points, spin-polarised): 25 min on 16 vCPUs (Intel Xeon)."]}}